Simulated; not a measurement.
{"formula": "MgAgSb", "space_group": "I-4c2", "property": "point defect", "of": {"defect": "C on Sb's site"}, "method": {"name": "HSE06 supercell at one k-point, with the atoms held where r²SCAN left them after a search in PBEsol, and corrected for its size", "program": "VASP 6.6.1, with our DFT code for the band gap and the permittivities, and pydefect 0.10.1 for the correction"}, "notes": ["Charges from +1 to −1 were calculated, in a supercell of 96 atoms whose images lie 13.0 Å apart. There, at one mean-value k-point, away from Γ, VASP relaxed nine defect structures with PBEsol, and then, with r²SCAN, the best at each charge that the defect held. A relaxation stops, often at its first step in the second functional, once it is predicted to gain under 4 meV more in the first or 8 meV in the second, and that gain is counted. One that runs out of steps may have up to 50 meV left. The size correction (after Kumagai and Oba) uses a static permittivity of 31 to 32 by axis.", "Only the nearest neighbours are listed, so longer bonds may be left out.", "A shallow level's depth isn't the hybrid's own, since the model takes its mass and permittivity from the study in r²SCAN."], "caution": "Some of these results are doubtful; see the notes after them.", "structure": {"cell": {"a": 9.221, "c": 12.653}, "sites": [["Mg", "16i", 0.0276, 0.2809, 0.1133], ["Ag", "4a", 0, 0, 0.25], ["Ag", "4b", 0, 0, 0], ["Ag", "8e", 0.2801, 0.2801, 0.25], ["Sb", "16i", 0.0267, 0.2661, 0.3832]], "relaxed_in": "r²SCAN", "starting_structure": "a measured one from the Crystallography Open Database"}, "values": {"host_band_gap_eV": 0.3, "stable_charges": [0, -1], "transition_levels": [{"charges": "0/-1", "above_valence_band_eV": 0.0, "below_conduction_band_eV": 0.3, "kind": "shallow acceptor"}]}, "ground_state": {"method": "r²SCAN", "program": "our DFT code", "energy_above_hull_meV_per_atom": 23, "magnetic_order": "none"}, "notes_on_the_results": {"notes": ["VASP then ran HSE06 on two of the defect's structures and on the perfect cell, with the atoms held. Those are the states that were stable in r²SCAN or might become so, and the hybrid hasn't tested any other charge. The valence-band top is the perfect cell's highest level, moved by r²SCAN's step from its k-point to the true top, and the gap of 0.3 eV is HSE06's by our DFT code. These values leave out spin–orbit coupling, which hardly changes the ground state's gap.", "As the Fermi level rises through the gap, the defect's charge goes from 0 to −1. (0/−1) is shallow: no deeper state of its hole was found, and a hydrogen-like model with a calculated band mass of 0.26 free-electron masses binds it by under 0.01 eV. No positive state was found to be stable in the gap.", "Counting from the valence-band top, the study from r²SCAN's energies, in the same gap, has (0/−1) shallow, under 0.01 eV from the valence-band top by a hydrogen-like model.", "At a charge of −1, it has 4 Mg at 2.20 to 2.35 Å and 2 Ag at 2.28 to 2.47 Å, where Sb had 4 Ag at 2.86 to 2.99 Å and 5 Mg at 2.96 to 3.42 Å (of which 1 Mg is now 4.06 Å away and 2 Ag are now 3.11 to 3.73 Å away), and lies 0.7 Å off the site, and one Mg atom has moved 1.2 Å towards the defect's site.", "In HSE06 some of the charge is in a band at a charge of 0, so that state is left out.", "These further numbers aren't settled. A state at a charge of 0 isn't counted, since some of the charge is in a band. If it is counted, then by HSE06's own states, at 0 and −1, (0/−1) lies 0.07 eV inside the valence band. The energy of so spread a hole depends on the cell. At its one k-point, the perfect crystal's highest filled level lies 0.19 eV below the valence-band top, and the hole gains up to 0.06 eV by exchange with itself.", "Another form of this crystal is 3 meV per atom lower, so this one may be unstable to a distortion that this supercell can't hold.", "The remaining notes are on the crystal's structure and ground state.", "In r²SCAN, a gap as narrow as this crystal's is often half the real one, or less."], "on_the_method": {"known_error": "Only two deep acceptors' levels were checked, which were 0.06 and 0.13 eV deeper than measured."}}, "run_times": {"this_property": ["Our DFT code, r²SCAN single point (24 atoms, 16 k-points): 24 s on 4 vCPUs (Intel Xeon).", "Our DFT code, HSE06 single point with band energies, 3 runs (24 atoms, 3×3×3 k-mesh): from 3.2 min (bands at 4 k-points) to 5.4 min (bands at 10 k-points) on 32 vCPUs (Intel Xeon), summing to 14 min.", "Our DFT code, r²SCAN single point with band energies (24 atoms, 75 k-points, bands at 4 k-points): 71 s on 4 vCPUs (Intel Xeon).", "Our DFT code, r²SCAN DFPT Γ-point phonons, permittivity and Born charges with their ground state (24 atoms, 75 k-points, 8×8×8 k-mesh for the density and further k-points of its own for the field's response): 21 min on 16 vCPUs (Intel Xeon).", "pydefect, finite-size charge corrections, 8 runs: 1 to 2 s each on 4 vCPUs (AMD EPYC), summing to 14 s.", "Its runs, timed or not, include those on the perfect crystal, and the semilocal search for the defect's structures."]}}